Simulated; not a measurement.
{"material": "amorphous SiO₂/largely crystalline HfO₂ with an oxide layer of 50% B and 50% Sc, at 10.9×10¹⁴ cations/cm²", "family": "thinner and thicker dipole layers between amorphous silica and largely crystalline hafnia", "design": {"dopant": "Sc", "codopant": "B", "share": 50, "cations": 12}, "added_cations_1e14_per_cm2": {"B": 5.44, "Sc": 5.44}, "method": "Learned potentials made this structure. NEP89 quenched the two films, and PET-MAD relaxed them, and then, with every mass set to 25 u, melted the middle of the stack at 5000 K, held it at 3200 K for 4.5 ps, cooled it to 1400 K in 9 ps and then to 100 K, and relaxed it. r²SCAN at 500 eV (PAW, Γ point, dipole correction) then relaxed it for up to 12 steps, towards 0.12 eV/Å. Atoms tagged 0 stayed where the potentials put them, and those tagged 2 moved as one body. The undoped stacks' and crystalline oxides' values were calculated beforehand in the DFT code, with the same PAW files. A threshold shift is the vacuum step of a blank, which is the same stack with a layer of HfO₂, less this stack's. The blank's layer has as many cations as this one. What HSE06 adds to the blank is taken from a blank with eight. No cell was tested for whether bonds still join the silica to the hafnia.", "check_against_measurements": "At this dose the method failed its check. With La, Al and Y, mean shifts from the blank were 0.37 V off, where predicting no shift gives 0.29, though the three came out in the measured order. From the stack with no layer, which wasn't the check's zero, they were 0.20 V off. The measured values were interpolated or scaled from other doses, and the other elements and quantities are unchecked at this one. No measured shift was compared for B. Measured with Sc alone, in other stacks: −0.05 V for a whole film of its oxide, with fixed charge taken out (Adachi et al., ECS Transactions 11(4), 157, 2007).", "limits": "There is no silicon channel, gate metal or fixed charge, and the layer was put at the interface by hand. The potentials have no explicit long-range electrostatics. PET-MAD's energies favour large dipoles more than r²SCAN's do, so it probably exaggerates differences between layers. The slab's free faces can set its gap. The melt's height is fixed by an assumed volume for each oxide, which the added thickness mostly repeats.", "note": "This is one small glass. Its step scatters from glass to glass by 0.6 to 1.2 V, depending on the layer, so only the mean of many is a prediction. A state's shares are as the DFT code divides it among the atoms, and another division would give other shares.", "zero_of_the_shifts": "The blank only adds HfO₂ to HfO₂, which should shift nothing, yet its vacuum step lies 0.41 ± 0.05 V from that of the stack with no layer, for an unknown cause. So the zero of these shifts is unsure by about that much, and those from the blank were mostly more negative than the measured ones. This layer's mean shift is negative from the blank and positive from the stack with no layer, so the calculation doesn't show which way it moves a threshold.", "threshold_shift_of_all_cells_V": {"mean": -0.246, "standard_error": 0.081, "cells": 127, "mean_from_the_stack_with_no_layer": 0.161}, "r2SCAN": {"vacuum_step_hafnia_less_silica_eV": 0.422, "slab_gap_eV": 3.955, "highest_filled_state_shares": {"Si": 0.0, "O": 0.95, "Hf": 0.04, "Sc": 0.0, "B": 0.0}, "lowest_empty_state_shares": {"Si": 0.24, "O": 0.73, "Hf": 0.0, "Sc": 0.02, "B": 0.01}, "threshold_shift_V": -1.771, "largest_force_left_eV_per_angstrom": 0.103, "dopants": {"B": {"effective_coordination_number": 2.9, "oxygen_bond_angstrom": 1.373, "share_of_its_oxygens_on_Si": 0.35, "share_of_its_oxygens_on_Hf": 0.41}, "Sc": {"effective_coordination_number": 4.61, "oxygen_bond_angstrom": 2.066, "share_of_its_oxygens_on_Si": 0.21, "share_of_its_oxygens_on_Hf": 0.62}}, "Si_O_Si_bridges": 43, "oxygens_on_one_Si": 9, "O_O_bonds": 0}, "structure_from_the_learned_potentials": {"cell_angstrom": [10.5, 10.5, 30.0], "elements": "Si O Si Si Si O O O O Si O O Si O O O O O Si O O Si O O Si Si O Si O Si O O O O Si O O Si O Si O O O Si Si O Si Si Si O Si O O O Si O O O O O O O O Si O O O O O Si O O O Hf Hf Hf Hf Hf Hf O Hf O Hf O O O O O Hf Hf O O O O Hf O O O Hf O O O O O Hf O O O O Hf Hf Hf Hf O O O O O O O O Hf O Hf O O O Hf O O O O Hf O O O O Hf O Hf O O Hf O Sc Sc O O O O Sc O O O O O O O O O O Sc Sc B O O O B B O Sc B B B", "tags": "111101100011101111100011001001100010010001111001001111000110010000110111121221211111212122211222211112121211212212112211112112211122112222221222111111111111111111111111111111", "positions_angstrom": [[10.255, 3.193, 13.496], [9.799, 1.99, 12.454], [6.591, 7.793, 12.046], [2.677, 7.901, 9.511], [8.864, 7.868, 6.542], [2.271, 7.321, 13.677], [0.26, 5.87, 10.521], [5.533, 2.681, 6.88], [7.373, 4.471, 6.24], [2.384, 2.802, 9.095], [7.845, 7.987, 14.982], [9.188, 3.701, 10.516], [4.991, 5.094, 12.092], [10.433, 10.126, 8.77], [3.236, 9.416, 9.42], [8.848, 1.173, 10.014], [9.278, 8.221, 10.326], [3.166, 1.604, 9.861], [8.052, 7.534, 9.613], [9.747, 3.645, 5.591], [7.304, 3.575, 8.684], [9.928, 2.061, 5.971], [5.731, 6.484, 12.431], [0.767, 9.037, 12.406], [4.35, 5.27, 9.0], [6.373, 3.944, 7.39], [2.406, 7.626, 11.093], [0.784, 9.171, 7.758], [3.167, 4.187, 8.88], [2.976, 5.917, 14.16], [3.547, 5.164, 12.846], [6.188, 0.344, 5.861], [8.029, 0.079, 7.706], [1.421, 7.861, 8.444], [0.339, 4.36, 10.879], [2.064, 2.247, 7.632], [4.922, 0.519, 8.214], [6.236, 2.316, 13.019], [10.311, 8.581, 6.621], [8.949, 4.845, 6.372], [3.718, 6.763, 9.079], [7.709, 5.992, 18.695], [7.785, 3.423, 16.241], [8.483, 4.555, 9.203], [4.076, 0.281, 9.555], [1.906, 10.106, 7.075], [2.13, 1.106, 6.499], [8.749, 2.155, 11.242], [5.07, 1.144, 6.713], [5.334, 5.141, 7.731], [4.876, 10.228, 12.353], [5.98, 9.112, 12.732], [5.077, 0.107, 10.795], [7.934, 5.899, 9.835], [7.746, 10.481, 6.1], [3.649, 1.097, 5.915], [9.071, 6.394, 5.867], [4.992, 4.924, 10.476], [5.677, 3.806, 12.804], [9.815, 1.931, 7.6], [0.899, 1.515, 5.5], [5.155, 1.128, 13.136], [9.45, 4.824, 7.929], [9.256, 0.728, 8.539], [8.181, 7.773, 8.027], [7.981, 8.925, 5.661], [4.004, 6.272, 15.33], [7.253, 2.124, 11.768], [8.751, 1.072, 5.383], [2.252, 8.498, 12.496], [6.699, 7.99, 10.43], [1.132, 3.235, 10.042], [0.046, 1.061, 18.916], [7.117, 9.172, 24.187], [7.125, 4.927, 20.457], [8.867, 6.588, 23.088], [5.364, 1.336, 23.086], [3.564, 4.843, 20.458], [5.365, 6.585, 23.09], [5.369, 3.867, 20.7], [7.071, 10.114, 20.466], [1.809, 0.407, 16.819], [5.221, 7.69, 19.196], [3.562, 6.43, 19.275], [1.864, 10.467, 24.557], [8.866, 1.054, 21.008], [0.12, 5.179, 22.609], [8.873, 3.801, 20.887], [0.116, 9.175, 24.188], [1.865, 6.586, 23.093], [0.112, 10.428, 22.604], [5.617, 6.394, 20.796], [5.278, 1.478, 17.203], [3.613, 10.424, 22.602], [0.116, 3.922, 24.19], [7.116, 2.449, 22.798], [1.863, 2.773, 24.614], [9.18, 1.123, 16.467], [7.193, 1.197, 16.761], [5.253, 9.12, 20.7], [1.72, 5.095, 14.858], [8.867, 8.024, 24.615], [8.091, 7.515, 12.662], [5.365, 10.465, 24.559], [8.909, 7.672, 19.182], [0.116, 7.705, 22.798], [1.804, 3.511, 16.723], [8.931, 9.099, 20.625], [8.863, 10.465, 24.563], [1.883, 7.54, 19.209], [8.867, 1.337, 23.088], [3.616, 9.172, 24.186], [10.358, 10.286, 17.215], [1.865, 8.026, 24.617], [5.422, 1.096, 20.808], [8.856, 6.403, 20.927], [7.117, 10.422, 22.602], [3.615, 7.698, 22.801], [3.724, 3.701, 18.776], [1.905, 9.003, 20.648], [1.737, 3.825, 20.328], [3.539, 10.347, 20.49], [0.115, 2.456, 22.795], [0.231, 10.244, 20.528], [8.89, 8.725, 17.026], [7.116, 7.699, 22.799], [8.862, 5.214, 24.56], [0.074, 5.001, 20.473], [7.506, 0.8, 18.752], [0.141, 6.429, 18.995], [5.366, 2.773, 24.612], [3.612, 5.172, 22.606], [8.88, 2.334, 19.471], [3.387, 1.177, 18.948], [7.113, 5.173, 22.604], [3.614, 2.45, 22.799], [5.363, 5.214, 24.562], [3.614, 3.921, 24.19], [8.867, 2.773, 24.616], [1.863, 1.338, 23.084], [1.821, 1.014, 21.028], [5.366, 8.024, 24.613], [7.116, 3.92, 24.188], [1.865, 5.216, 24.569], [10.224, 7.469, 11.806], [5.227, 2.452, 19.185], [7.213, 3.38, 18.909], [8.862, 3.787, 14.1], [0.452, 4.234, 12.474], [9.833, 5.929, 16.398], [3.87, 0.043, 17.272], [9.915, 7.153, 13.944], [10.12, 3.758, 18.655], [0.824, 9.145, 15.687], [7.047, 8.576, 19.035], [2.407, 7.124, 16.973], [3.409, 9.618, 12.624], [0.223, 8.94, 18.773], [3.271, 9.612, 15.562], [1.76, 6.315, 20.965], [7.059, 2.229, 14.437], [1.956, 2.735, 18.582], [8.788, 4.787, 17.463], [2.007, 9.846, 15.879], [4.859, 7.347, 17.219], [6.976, 9.849, 16.13], [0.791, 2.882, 14.67], [7.892, 8.838, 16.073], [7.938, 3.213, 14.934], [3.625, 9.081, 18.752], [0.67, 6.997, 15.634], [1.467, 3.804, 15.498], [8.626, 7.535, 13.981], [3.752, 6.948, 16.557]]}, "structure_after_r2SCAN": {"cell_angstrom": [10.5, 10.5, 30.0], "elements": "Si O Si Si Si O O O O Si O O Si O O O O O Si O O Si O O Si Si O Si O Si O O O O Si O O Si O Si O O O Si Si O Si Si Si O Si O O O Si O O O O O O O O Si O O O O O Si O O O Hf Hf Hf Hf Hf Hf O Hf O Hf O O O O O Hf Hf O O O O Hf O O O Hf O O O O O Hf O O O O Hf Hf Hf Hf O O O O O O O O Hf O Hf O O O Hf O O O O Hf O O O O Hf O Hf O O Hf O Sc Sc O O O O Sc O O O O O O O O O O Sc Sc B O O O B B O Sc B B B", "tags": "111101100011101111100011001001100010010001111001001111000110010000110111121221211111212122211222211112121211212212112211112112211122112222221222111111111111111111111111111111", "positions_angstrom": [[10.32, 3.26, 13.445], [9.874, 2.028, 12.418], [6.644, 7.816, 12.032], [2.678, 7.906, 9.506], [8.864, 7.868, 6.542], [2.32, 7.416, 13.633], [0.273, 5.885, 10.421], [5.533, 2.681, 6.88], [7.373, 4.471, 6.24], [2.384, 2.802, 9.095], [7.939, 8.082, 14.887], [9.206, 3.72, 10.494], [5.01, 5.135, 12.068], [10.433, 10.126, 8.77], [3.256, 9.416, 9.421], [8.858, 1.186, 10.009], [9.322, 8.231, 10.289], [3.168, 1.602, 9.859], [8.079, 7.542, 9.616], [9.747, 3.645, 5.591], [7.304, 3.575, 8.684], [9.928, 2.061, 5.971], [5.768, 6.515, 12.393], [0.807, 9.142, 12.331], [4.35, 5.27, 9.0], [6.373, 3.944, 7.39], [2.373, 7.648, 11.08], [0.784, 9.171, 7.758], [3.167, 4.187, 8.88], [3.028, 6.009, 14.109], [3.553, 5.246, 12.773], [6.188, 0.344, 5.861], [8.029, 0.079, 7.706], [1.421, 7.861, 8.444], [0.36, 4.389, 10.822], [2.064, 2.247, 7.632], [4.922, 0.519, 8.214], [6.278, 2.375, 12.991], [10.311, 8.581, 6.621], [8.949, 4.845, 6.372], [3.718, 6.763, 9.079], [7.838, 6.275, 18.568], [7.957, 3.504, 16.147], [8.481, 4.564, 9.203], [4.091, 0.286, 9.565], [1.906, 10.106, 7.075], [2.13, 1.106, 6.499], [8.796, 2.177, 11.236], [5.07, 1.144, 6.713], [5.334, 5.141, 7.731], [4.941, 10.265, 12.333], [6.039, 9.145, 12.707], [5.135, 0.138, 10.768], [7.937, 5.908, 9.833], [7.746, 10.481, 6.1], [3.649, 1.097, 5.915], [9.071, 6.394, 5.867], [5.019, 4.934, 10.455], [5.679, 3.848, 12.783], [9.815, 1.931, 7.6], [0.899, 1.515, 5.5], [5.216, 1.17, 13.101], [9.45, 4.824, 7.929], [9.256, 0.728, 8.539], [8.181, 7.773, 8.027], [7.981, 8.925, 5.661], [4.122, 6.359, 15.213], [7.291, 2.187, 11.735], [8.751, 1.072, 5.383], [2.278, 8.584, 12.464], [6.733, 8.024, 10.413], [1.118, 3.226, 10.008], [0.238, 1.336, 18.689], [7.339, 9.45, 24.011], [7.311, 5.181, 20.325], [9.089, 6.865, 22.912], [5.586, 1.614, 22.909], [3.742, 5.09, 20.307], [5.587, 6.863, 22.913], [5.557, 4.126, 20.525], [7.287, 10.362, 20.314], [2.031, 0.57, 16.623], [5.468, 7.912, 19.024], [3.789, 6.691, 19.155], [2.086, 10.744, 24.38], [9.108, 1.312, 20.836], [0.342, 5.457, 22.433], [9.073, 4.064, 20.755], [0.338, 9.452, 24.012], [2.087, 6.864, 22.916], [0.334, 10.706, 22.428], [5.848, 6.668, 20.651], [5.501, 1.681, 17.025], [3.836, 10.701, 22.425], [0.338, 4.2, 24.014], [7.339, 2.727, 22.622], [2.085, 3.05, 24.437], [9.34, 1.173, 16.1], [7.4, 1.291, 16.629], [5.475, 9.36, 20.527], [1.777, 5.209, 14.806], [9.089, 8.301, 24.439], [8.149, 7.508, 12.602], [5.587, 10.742, 24.382], [9.12, 7.933, 19.043], [0.339, 7.982, 22.621], [1.932, 3.615, 16.643], [9.154, 9.365, 20.463], [9.086, 10.743, 24.386], [2.103, 7.791, 19.057], [9.089, 1.614, 22.911], [3.838, 9.45, 24.01], [10.575, 10.501, 17.014], [2.087, 8.304, 24.44], [5.651, 1.352, 20.604], [9.08, 6.67, 20.747], [7.34, 10.7, 22.426], [3.837, 7.976, 22.624], [3.884, 3.932, 18.638], [2.131, 9.278, 20.466], [1.91, 4.08, 20.198], [3.776, 10.585, 20.316], [0.337, 2.734, 22.619], [0.452, 10.527, 20.349], [9.135, 8.857, 16.83], [7.339, 7.977, 22.622], [9.085, 5.492, 24.383], [0.262, 5.277, 20.301], [7.776, 1.036, 18.586], [0.357, 6.709, 18.8], [5.588, 3.05, 24.436], [3.834, 5.449, 22.43], [9.086, 2.614, 19.334], [3.615, 1.393, 18.753], [7.335, 5.451, 22.428], [3.837, 2.727, 22.622], [5.586, 5.491, 24.386], [3.836, 4.198, 24.013], [9.089, 3.051, 24.439], [2.085, 1.616, 22.908], [2.039, 1.303, 20.81], [5.588, 8.301, 24.436], [7.338, 4.198, 24.011], [2.087, 5.493, 24.392], [10.325, 7.512, 11.754], [5.414, 2.715, 19.003], [7.416, 3.645, 18.764], [8.905, 3.878, 13.952], [0.511, 4.292, 12.407], [9.896, 6.032, 16.231], [4.087, 0.249, 17.089], [10.02, 7.264, 13.86], [10.26, 4.056, 18.509], [1.046, 9.289, 15.539], [7.272, 8.855, 18.862], [2.587, 7.289, 16.848], [3.459, 9.671, 12.53], [0.432, 9.214, 18.608], [3.495, 9.762, 15.379], [1.956, 6.577, 20.783], [7.131, 2.32, 14.377], [2.138, 2.903, 18.536], [8.814, 4.981, 17.353], [2.231, 9.989, 15.714], [5.048, 7.48, 17.054], [7.103, 9.916, 16.085], [0.851, 2.994, 14.623], [8.055, 8.948, 15.971], [8.035, 3.302, 14.841], [3.88, 9.31, 18.566], [0.755, 7.152, 15.616], [1.544, 3.914, 15.444], [8.722, 7.601, 13.907], [3.922, 7.089, 16.432]]}, "run_times": ["melt and quench of 2 cells with the learned potential PET-MAD, 64 runs (174 atoms): 3,039 to 5,379 s each on 4 vCPUs (AMD EPYC).", "r²SCAN relaxation, 127 runs (174 atoms): 98 to 826 s each on 16 vCPUs (AMD EPYC, Intel Xeon).", "HSE06 single point, 4 runs (174 atoms): 584 to 919 s each on 16 vCPUs (AMD EPYC, Intel Xeon)."]}